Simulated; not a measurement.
{"formula": "LaHfZrN3", "space_group": "P2_1/m", "property": "optical response and colour of a metal", "method": {"name": "r²SCAN", "program": "dft", "known_error": "In our tests on 21 metals, its reflectance near 633 nm missed the measured one by 4 percentage points in the median, but by 19 to 28 in copper, TiN and AuAl₂, and in an earlier test by 38 in VN."}, "notes": ["The spectrum is that of independent particles, without local fields or spin–orbit coupling. The free electrons' damping isn't calculated, but taken as 0.1 eV. The transitions between bands are smeared by 0.1 eV, and their lifetimes, which would smooth peaks and dips, are left out.", "A reflectance is a flat surface's at normal incidence, and the colour is that of its mirror reflection in daylight. They and ε are means over polarisations. The film is free-standing and has that mean ε, and the sunlight is AM1.5G. The sphere is far smaller than the wavelength, and a value for a range is a mean over photon energy.", "r²SCAN misplaces the f levels of La, so the transitions from or to them are unreliable.", "The lowest plasmon is taken as the first energy at which ε₁ rises through zero with an ε₂ under 2, or under 5 if that zero is sharp. The strongest peak of energy loss can lie far higher. Over 8 eV ε₁ often grazes zero, so the plasmon can be many eV wide, and another zero could have counted. Its energy hasn't been tested against measurement."], "structure": {"cell": {"a": 5.808, "b": 3.391, "c": 8.73, "beta": 103.18}, "sites": [["La", "2e", 0.1505, 0.25, 0.194], ["Hf", "2e", 0.368, 0.25, 0.8527], ["Zr", "2e", 0.7319, 0.25, 0.4585], ["N", "2e", 0.0626, 0.25, 0.6543], ["N", "2e", 0.5355, 0.25, 0.6497], ["N", "2e", 0.7251, 0.25, 0.0147]], "relaxed_in": "r²SCAN", "starting_structure": "a calculated one from the Alexandria database"}, "values": {"unscreened_plasma_energy_of_free_electrons_eV": 2.3, "least_unscreened_plasma_energy_over_polarisations_eV": 2.24, "polarisation_of_plasmon_and_onset": "none, as they are those of the mean ε", "lowest_plasmon_eV": 13.56, "interband_onset_eV": null, "reflectance_percent": {"450 nm": 27, "550 nm": 26, "633 nm": 28, "650 nm": 31}, "permittivity_at_633_nm": {"ε1": 1.8, "ε2": 5.3}, "interband_ε2": {"0.5 eV": 34, "0.75 eV": 29, "1 eV": 19, "1.25 eV": 17, "1.5 eV": 13, "2 eV": 5.1, "3 eV": 5.4, "5 eV": 6.5}, "colour_CIELAB": {"L*": 59, "a*": 0, "b*": -1, "C*": 1}, "sunlight_absorbed_by_an_opaque_piece_percent": 59, "daylight_through_a_10_nm_film_percent": 58, "width_of_hyperbolic_range_eV": 0.0, "absorption_of_a_small_sphere_in_water_um2_per_um3": {"400 to 700 nm": 16, "700 to 1350 nm": 10}, "mean_interband_ε2_from_800_to_2500_nm": 22}, "ground_state": {"method": "r²SCAN", "program": "dft", "energy_above_hull_meV_per_atom": 79, "magnetic_order": "none"}, "notes_on_the_results": {"notes": ["The free electrons' plasma energy is 2.30 eV (2.3 along b, 2.3 at 5° from c and 2.2 nearly perpendicular to the bc plane). The mean ε₁ first rises through zero at 0.48 eV, but with an ε₂ of 39 that is too damped to count as a plasmon. The lowest zero that is sharp, or has little loss, is the plasmon at 13.56 eV.", "The mean ε₂ of the transitions between bands is already over 1 at 0.3 eV, the lowest energy that is looked at, so no onset is given. A clear window, in which it stays under 1 just above the plasmon, is looked for only where the plasmon lies under 5 eV.", "At 633 nm, by axis, ε is −2.1 + 7.1i at 25° from c, 2.0 + 3.8i at 39° from a and 5.4 + 5.1i along b. Depending on the polarisation, the reflectance runs from 16 to 43%, a contrast of 26 points by the unrounded values.", "Between 0.5 and 5 eV, a small sphere of it in water absorbs with its most prominent peak at 1.81 eV, where its cross-section for each volume is 23 μm² per μm³ and ε is −1.6 + 4.3i for the polarisation that absorbs most. By 5 eV that cross-section has risen further, to 30. The sphere's plasmon needs ε₁ near −3.5 and a small ε₂.", "From 0.31 eV to 2.11 eV, ε₁ is negative for one polarisation and positive for another, and that is the widest of several such stretches. But to count as hyperbolic it has to be larger in size than ε₂ in both, and no such range is 0.05 eV wide. Within that stretch it comes nearest at 1.78 eV, where ε is −4.7 + 8.3i at 31° from a and 3.3 + 5.8i along b."]}, "run_times": {"this_property": ["r²SCAN single point with independent-particle optics (12 atoms, 336 k-points, 168-point k-mesh for the optics, 162 bands, k·p interpolation between the k-points): 54 s on 16 vCPUs (Intel Xeon)."]}}